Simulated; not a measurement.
{"formula": "ScZrPt2", "space_group": "Cmcm", "property": "relaxed structure and formation energy", "method": {"name": "r²SCAN", "program": "our DFT code", "known_error": "On alloys and other crystals with few anions or none in our tests, it missed measured formation enthalpies by 0.05 eV per atom and volumes by 1.5% on average. Its competing phases and elements may have used any of our builds. Put on one zero, their energies agreed within 0.13 meV per atom in nine of ten, but about one magnetic run in fifty ended in another state."}, "notes": ["A learned potential took the relaxation's first steps, and DFT finished it. No distortion of lower symmetry was looked for, except any that an order of spins or orbitals brings, so the crystal may be unstable against one.", "The values with spin–orbit coupling rest on a further run, with no atom moved. All the others leave it out. In our tests on six compounds, our DFT code and VASP differed by 0.01 eV per atom on average in the coupling's effect on the formation energy.", "The hull is built from a list of measured and predicted phases of these elements, in the same method. Most of those were relaxed by a learned potential and then loosely by DFT, which in a few left the potential's cell as it was.", "In our tests the cohesive energies of 22 transition metals missed by 0.4 eV per atom on average, and a compound carries its elements' errors in proportion.", "The states at the Fermi level are averaged over about 0.1 eV.", "A label such as Pt1 counts that element's sites, in the structure's order.", "The formation energy is relative to hcp Sc (ferromagnetic in r²SCAN, unlike the real metal; the moments lower that metal by about 40 meV per Sc atom), ω-Zr (lower in r²SCAN than its usual form) and fcc Pt.", "Our list of phases has no other structure of this formula, so none was compared."], "values": {"formation_energy_eV_per_atom": -1.233, "energy_above_hull_meV_per_atom": 30, "cohesive_energy_eV_per_atom": 6.5, "band_gap_eV": 0.0, "states_at_fermi_level_per_eV_per_atom": 0.53, "unenhanced_sommerfeld_coefficient_mJ_per_K2_per_mol_of_atoms": 1.26, "density_g_per_cm3": 11.88, "volume_Å3_per_atom": 18.39, "magnetic_order": "none", "formation_energy_with_spin_orbit_eV_per_atom": -1.219, "band_gap_with_spin_orbit_eV": 0.0, "states_at_fermi_level_with_spin_orbit_per_eV_per_atom": 0.51, "dimensions_of_bonding": 3, "is_polar": false, "nearest_neighbours_Å": {"Zr–Pt": 2.71, "Sc–Pt": 2.75}, "neighbours": {"Sc": "8 Pt (2 at 2.75, 4 at 2.79 and 2 at 2.88 Å), 4 Sc (2 at 3.12 and 2 at 3.53 Å) and 2 Zr at 3.37 Å", "Zr": "7 Pt (1 at 2.71, 4 at 2.83 and 2 at 3.11 Å), 2 Sc at 3.37 Å and 6 Zr (2 at 3.53 and 4 at 3.57 Å)", "Pt1": "6 Sc (4 at 2.79 and 2 at 2.88 Å), 4 Pt (2 at 3.00 and 2 at 3.17 Å) and 2 Zr at 3.11 Å", "Pt2": "5 Zr (1 at 2.71 and 4 at 2.83 Å), 2 Sc at 2.75 Å and 2 Pt at 3.00 Å"}, "lowest_mixture_of_other_formulas": [{"formula": "ScPt", "space_group": "Cmcm", "share_of_atoms": 0.5, "formation_energy_eV_per_atom": -1.32, "structure_is_from": "OQMD"}, {"formula": "ZrPt", "space_group": "Cmcm", "share_of_atoms": 0.5, "formation_energy_eV_per_atom": -1.207, "structure_is_from": "the Materials Project"}], "energy_above_that_mixture_meV_per_atom": 30}, "structure": {"cell": {"a": 3.526, "b": 19.331, "c": 4.317}, "sites": [["Sc", "4c", 0, 0.0582, 0.25], ["Zr", "4c", 0, 0.8077, 0.25], ["Pt", "4c", 0, 0.4401, 0.25], ["Pt", "4c", 0, 0.6676, 0.25]], "relaxed_in": "r²SCAN", "before_relaxation": {"source": "a calculated one from the Alexandria database", "space_group": "Cmcm", "cell": {"a": 3.541, "b": 19.382, "c": 4.357}, "sites": [["Sc", "4c", 0, 0.0579, 0.25], ["Zr", "4c", 0, 0.8081, 0.25], ["Pt", "4c", 0, 0.4395, 0.25], ["Pt", "4c", 0, 0.6677, 0.25]]}}, "notes_on_the_results": {"notes": ["The ScPt in the mixture lies 15 meV per atom below a measured form, which is in space group Pm-3m (COD 1523662).", "No lower state came from starting with parallel or opposed spins."]}, "run_times": {"relaxation_and_ground_state": ["The learned potential PET-MAD, first guess at the structure, which DFT may not use (8 atoms): 12 s on 4 vCPUs (AMD EPYC).", "Our DFT code, r²SCAN single point, 8 runs (8 atoms): from 11 s to 33 s (both of those: 280 k-points, spin-polarised, light settings) on 4 vCPUs, summing to 2.5 min.", "Our DFT code, r²SCAN single point, 4 runs (16 atoms, spin-polarised, light settings): from 11 s to 21 s (both of those: 120 k-points) on 16 vCPUs, summing to 61 s.", "Our DFT code, r²SCAN relaxation (8 atoms, 336 k-points, 6 steps): 11 s on 16 vCPUs (AMD EPYC).", "Our DFT code, r²SCAN single point with band energies (8 atoms, 384 k-points, bands at 281 k-points): 7 s on 16 vCPUs (AMD EPYC).", "Our DFT code, r²SCAN single point with density of states (8 atoms, 189 k-points, 1,512-point k-mesh for the density of states): 7 s on 16 vCPUs (AMD EPYC).", "Our DFT code, r²SCAN+SOC single point with density of states (8 atoms, 189 k-points, 1,512-point k-mesh for the density of states): 39 s on 16 vCPUs (Intel Xeon).", "Together these used 44 vCPU-minutes."]}}